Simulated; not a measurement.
{"formula": "Y3Ru2Ge2", "space_group": "Pbcm", "property": "relaxed structure and formation energy", "method": {"name": "r²SCAN", "program": "dft", "known_error": "On alloys and other crystals with few anions or none in our tests, it missed measured formation enthalpies by 0.05 eV per atom and volumes by 1.5% on average. Its competing phases and elements may have used any of our builds. Put on one zero, their energies agreed within 0.13 meV per atom in nine of ten, but about one magnetic run in fifty ended in another state."}, "notes": ["A learned potential took the relaxation's first steps, and DFT finished it. No distortion of lower symmetry was looked for, except any that an order of spins or orbitals brings, so the crystal may be unstable against one.", "The hull is built from a list of measured and predicted phases of these elements, in the same method. Most of those were relaxed by a learned potential and then loosely by DFT, which in a few left the potential's cell as it was.", "In our tests the cohesive energies of 22 transition metals missed by 0.4 eV per atom on average, and a compound carries its elements' errors in proportion.", "The states at the Fermi level are averaged over about 0.1 eV.", "A label such as Y1 counts that element's sites, in the structure's order.", "The formation energy is relative to hcp Y (ferromagnetic in r²SCAN, unlike the real metal; the moments lower that metal by about 40 meV per Y atom), hcp Ru and diamond Ge.", "Our list of phases has no other structure of this formula, so none was compared."], "values": {"formation_energy_eV_per_atom": -0.751, "energy_above_hull_meV_per_atom": 12, "cohesive_energy_eV_per_atom": 5.42, "band_gap_eV": 0.0, "states_at_fermi_level_per_eV_per_atom": 0.4, "unenhanced_sommerfeld_coefficient_mJ_per_K2_per_mol_of_atoms": 0.94, "density_g_per_cm3": 7.05, "volume_Å3_per_atom": 20.65, "magnetic_order": "none", "dimensions_of_bonding": 3, "is_polar": false, "nearest_neighbours_Å": {"Ru–Ge": 2.5, "Y–Ru": 2.85}, "neighbours": {"Y1": "4 Ru (2 at 2.97 and 2 at 3.20 Å), 5 Ge at 2.99 to 3.39 Å and 6 Y (2 at 3.50, 2 at 3.68 and 2 at 3.70 Å)", "Y2": "4 Ru at 2.85 to 3.07 Å, 5 Ge at 3.02 to 3.43 Å and 5 Y at 3.50 to 3.70 Å", "Ru": "3 Ge (1 at 2.50, 1 at 2.56 and 1 at 2.57 Å), 6 Y at 2.85 to 3.20 Å and 1 Ru at 2.99 Å", "Ge1": "4 Ru (2 at 2.50 and 2 at 2.56 Å) and 8 Y at 3.17 to 3.43 Å [distorted icosahedron]", "Ge2": "2 Ru at 2.57 Å (115° apart) and 7 Y at 2.99 to 3.04 Å"}, "lowest_mixture_of_other_formulas": [{"formula": "Y4Ge3", "space_group": "I-43d", "share_of_atoms": 0.4, "formation_energy_eV_per_atom": -1.013, "structure_is_by_analogy": true}, {"formula": "YRuGe", "space_group": "I4/mmm", "share_of_atoms": 0.343, "formation_energy_eV_per_atom": -0.809, "structure_is_from": "OQMD"}, {"formula": "YRu2", "space_group": "P6_3/mmc", "share_of_atoms": 0.257, "formation_energy_eV_per_atom": -0.314, "structure_is_from": "the Materials Project"}], "energy_above_that_mixture_meV_per_atom": 12}, "structure": {"cell": {"a": 5.545, "b": 7.695, "c": 13.554}, "sites": [["Y", "4d", 0.1266, 0.2329, 0.25], ["Y", "8e", 0.3495, 0.5971, 0.0994], ["Ru", "8e", 0.1474, 0.5321, 0.5906], ["Ge", "4c", 0.1231, 0.25, 0], ["Ge", "4d", 0.37, 0.8863, 0.25]], "relaxed_in": "r²SCAN", "before_relaxation": {"source": "a calculated one from the Alexandria database", "space_group": "Pbcm", "cell": {"a": 5.581, "b": 7.724, "c": 13.625}, "sites": [["Y", "4d", 0.1262, 0.2348, 0.25], ["Y", "8e", 0.3517, 0.5983, 0.0997], ["Ru", "8e", 0.1466, 0.5329, 0.5912], ["Ge", "4c", 0.1257, 0.25, 0], ["Ge", "4d", 0.3715, 0.8873, 0.25]]}}, "notes_on_the_results": {"notes": ["The relaxed crystal is itself among the listed phases, one built by analogy with a form of Sm₃Ru₂Ge₂.", "No lower state came from starting with parallel or opposed spins."]}, "run_times": {"relaxation_and_ground_state": ["The learned potential PET-MAD, first guess at the structure, which DFT may not use (28 atoms): 15 s on 4 vCPUs (AMD EPYC).", "r²SCAN single point (28 atoms, 16 k-points, spin-polarised): 79 s on 4 vCPUs (Intel Xeon).", "r²SCAN single point, 13 runs: from 18 s to 85 s (both of those: 28 atoms, 60 k-points, spin-polarised, light settings) on 16 vCPUs, summing to 9.5 min.", "r²SCAN relaxation (28 atoms, 105 k-points, 8 steps): 93 s on 16 vCPUs (Intel Xeon).", "r²SCAN single point with band energies (28 atoms, 105 k-points, bands at 110 k-points): 69 s on 16 vCPUs (Intel Xeon).", "Together these used 3.4 vCPU-hours."]}}